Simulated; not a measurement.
{"defect": "P in place of Si", "passivant": "H", "place": "7.7 Å into the Si from interface 1, Si(001) under Si₄O₅N₂", "stack": "Si₄O₅N₂ on Si(001)", "series": ["H beside P on the Si site of Si in a stack of Si₄O₅N₂ on Si(001), by its depth at interface 1, Si(001) under Si₄O₅N₂"], "model": "The clean cell has 236 atoms and is 11.5 × 11.5 Å in the plane. It repeats 18 Å of Si and 11 Å of amorphous Si₄O₅N₂, with no vacuum. In the plane the Si has r²SCAN's lattice constant (a = 5.444 Å). The film is one small, fully bonded network of about 2.4 g/cm³, which stands in for the glass. The channel's atoms with one, two and three bonds to O or N number 4, 4 and 1 at interface 1, and 4, 5 and 3 at interface 2. The cell is one of 48 networks that were annealed by switching bonds under a model of springs, with six H atoms on chosen sorts of site. The learned potential PET-MAD relaxed the lowest, and r²SCAN chose among eight for a low energy, a clean gap, a small field in the channel and a usual density. The cell was aged until 47 anneals and pushes with PET-MAD proposed nothing that r²SCAN put 0.01 eV lower. r²SCAN then relaxed its atoms and its period. A real interface has many local structures, and this is only one.", "method": "Plane-wave PAW DFT in our DFT code, with waves that fade out about a cutoff of 510 eV and end at 561, the one k-point (¼, ¼, ¼) and 0.01 eV of Gaussian smearing. The meta-GGA r²SCAN and the screened hybrid HSE06 each relaxed all the atoms, at a fixed lattice. The learned potential PET-MAD, which knows no charge, relaxed 46 starts of the bare defect and 130 with the passivant, and proposed their forms. Rough neutral single points, and then the relaxed states' orbitals, suggested which charges could be stable with the Fermi level between about -0.3 and 1.4 eV on HSE06's scale below. No charge past ±4 was tried, nor past ±2 in a cell that differs from the clean one only by an O atom or an added H. r²SCAN relaxed the likeliest forms, and any that were built by rule, with the charge +1, 0 or −1 when bare and +2, +1 or 0 with the passivant. In each charge that the bare defect or the passivated one held, it also relaxed any new form among the lowest two that another learned potential found from those forms and 32 or more distortions. For the bare and the passivated defect that search had two rounds, whose starts and forms are counted together, repeats included. The second had more and other distortions, and handed up to twice as many forms to r²SCAN. HSE06 relaxed the lowest of them, and further starts. Each charge's lowest state was then solved again with a free spin and a search for lower electronic states. A charge counts only if it stays at the defect, and its periodic images are removed by this study's own solution of Komsa and Pasquarello's model for layered dielectrics. The single points are only of the charges that HSE06 holds. So small a cell can't show a shallow level. A layer's band edges are calculated apart, in the same functional on a k-mesh, and lined up by the potential at its inner atoms. They are the bulk material's, and lack a thin layer's confinement, though a monolayer's are those of the lone sheet. A crystal's have r²SCAN's shift from spin–orbit coupling, which nothing else has, and a glass's lie in the tails of its bands. No energy has vibrations or temperature.", "known_errors": "Against 10 measured activation energies of H₂'s reaction with dangling bonds and of the H's loss, with zero-point terms, HSE06 was 0.35 eV off on average (16% of their size). That missed our marks, but beat predicting no change between like cases. The others' mean misses were: HISS 0.36 eV (17%), r²SCAN 0.39 eV (18%). At the Si and Ge of a channel, its barriers counted from H₂ in the gas were on average 0.33 eV too low (21%), and its energies to free an H atom 0.48 eV too high (18%). Some of the measured barriers count from H₂ dissolved in the oxide, which could move that first error by 0.1 eV (6%) either way. Those are all in Si, SiGe, SiC or SiO₂, and no other material's, passivant's or step's energy was checked. r²SCAN's anharmonic X–H stretches were on average 2.6% from 12 measured ones, some of them on free surfaces. That failed our check, as it did no better between like cases than predicting no change. Against 10 measured levels of dangling bonds at Si and SiC under SiO₂, HSE06 was 0.58 eV off on average (28% of the gap). That failed our check, as it did no better between like cases than predicting no change. On Si its +1/0 levels were on average 0.31 eV too low (28%), and its 0/−1 levels 0.13 eV too high (12%). On SiC those of a C adatom over a second-layer C, which may not be the measured centre, were 2.01 eV too high (62%). Against 46 measured levels of main-group defects in bulk crystals, placed in the middle of such stacks' channels, HSE06 gave a value for 43, and was 0.13 eV off on average (7% of the gap). That missed our marks, but beat predicting no change between like cases. Against 24 measured levels of transition metals placed likewise, HSE06 was 0.18 eV off on average (13% of the gap). That passed our check. Against 9 measured levels in insulators, which are less surely assigned, HSE06 gave a value for 7, and was 0.54 eV off on average (8% of the insulator's calculated gap), mostly too low. That missed our marks, but beat predicting no change between like cases. Against 36 measured valence offsets at insulators, HSE06 was 0.73 eV off on average (36% of their size), mostly too low. That missed our marks, but beat predicting no change between like cases. HSE06's isotropic hyperfine couplings were a median of 22% from 9 measured ones. That missed our marks, but beat predicting no change between like cases. A 4×4 k-mesh moved r²SCAN's formation energies of seven defects by up to 0.03 eV (about 1%) in a stack on Si that is 12 Å wide, and a Si vacancy's by 0.18 eV (about 5%) in one of 11 Å. The search for forms had one round unless the method says two, and it can miss a lower one, above all in a glass. After one round, a harder search put some charge over 0.1 eV lower in r²SCAN in 18 of 70 random defects, by 0.55 eV on average (19% of those formation energies) and up to 1.3. After two, a third round did so in 8 of 50 others, by 0.47 eV on average (23% of those formation energies) and up to 1.0. A state with fewer than two unpaired electrons had our DFT code's light search for lower electronic states, and its standard one lowered none of 180 such states. In 139 defects, VASP's r²SCAN levels on the same structures differed by 0.02 eV on average (0.8% of the first layer's HSE06 gap). In 73 cases drawn at random, a wider search from another seed found a passivated form over 0.1 eV lower in r²SCAN for 21, by up to 3.44 eV (74% of its binding energy). In 69 cases, VASP's r²SCAN binding energy on the same structures differed by 0.03 eV on average (0.5%).", "notes": ["The lone interstitial: In HSE06's charge +1 it brings the new bonds Si75–H237 and Si84–H237. In HSE06's charge −1 it brings the new bond Si75–H237.", "Bare: None of the other charges that were tried gave HSE06 a deep level in that range. This cell can't show a shallow level.", "With the passivant: In charge +2 it lies 6.7 Å into the Si from interface 1, Si(001) under Si₄O₅N₂.", "With the passivant: In charge +1 it lies 6.7 Å into the Si from interface 1, Si(001) under Si₄O₅N₂.", "The interstitial H that some binding energies count from isn't at the named place in every charge. In HSE06 its charge −1 lies 7.4 Å into the Si."], "conventions": "Edges, levels and orbitals count from each functional's own valence edge of Si, where that layer comes nearest to the bare defect, though a lone interstitial inside that layer counts from the edge at its own place. A built-in field makes that edge vary with depth, which moves any energy that changes the charge. A binding energy is what it takes to remove the passivant, and a reaction energy is negative where passivation gives energy off. An energy at an edge or at mid-gap has the Fermi level there in Si, and each defect in its lowest held charge. Atoms keep their numbers in the clean stack, added ones follow those, and z runs across the layers. Each near atom is at its periodic image nearest the defect, so a bond may cross the cell's edge. An IAO charge is an atom's charge in our DFT code's intrinsic atomic orbitals.", "band_edges_eV": {"HSE06": {"Si": {"valence": 0.0, "conduction": 1.13}, "amorphous Si₄O₅N₂": {"valence": -2.52, "conduction": 3.49}}, "HISS": {"Si": {"valence": 0.0, "conduction": 1.41}, "amorphous Si₄O₅N₂": {"valence": -2.85, "conduction": 4.02}}, "TASK": {"Si": {"valence": 0.0, "conduction": 1.0}, "amorphous Si₄O₅N₂": {"valence": -2.4, "conduction": 4.22}}, "r²SCAN": {"Si": {"valence": 0.0, "conduction": 0.76}, "amorphous Si₄O₅N₂": {"valence": -2.12, "conduction": 2.92}}, "G₀W₀ from HSE06, in the bulk crystal, on HSE06's scale, with no like correction to the defect's levels": {"known_error": "G₀W₀'s edges aren't shown to be better than the hybrids'. It has no vertex terms or vibrations, its gap of Si is 1.41 eV, or 26% over the 1.12 measured at room temperature, and a start from r²SCAN made seven crystals' gaps 6 to 15% narrower.", "Si": {"valence": -0.55, "conduction": 0.86}}}, "binding_energy_eV": {"against a free H atom": {"with both in charge +1": {"HSE06": 0.69, "HISS": 0.64, "r²SCAN": 0.87}, "at the valence edge": {"HSE06": 1.14, "HISS": 1.28, "r²SCAN": 1.03}, "at mid-gap": {"HSE06": 1.19, "HISS": 1.03, "r²SCAN": 1.32}, "at the conduction edge": {"HSE06": 1.76, "HISS": 1.73, "r²SCAN": 1.7}}, "against interstitial H, as found at one place 5.5 Å into the Si": {"at the valence edge, where HSE06 gives that the charge +1": {"HSE06": -0.42, "r²SCAN": -0.4}, "at mid-gap, where HSE06 gives that the charge +1": {"HSE06": 0.2, "r²SCAN": 0.27}, "at the conduction edge, where HSE06 gives that the charge −1": {"HSE06": 0.74, "r²SCAN": 0.72}}}, "reaction_energy_at_mid-gap_eV": {"exchanging atoms with H₂ molecules": {"HSE06": 1.07, "HISS": 1.23, "r²SCAN": 1.02}}, "effect on the gap of Si": {"bare, it has the charge +1 across the gap, as a fixed charge or an ionised donor; with the passivant, it has a deep level in the gap": ["HSE06", "HISS", "TASK", "r²SCAN"]}, "lowest_held_charges_as_the_Fermi_level_rises_through_that_gap": {"bare": {"HSE06": ["+1"], "HISS": ["+1"], "TASK": ["+1"], "r²SCAN": ["+1"]}, "passivated": {"HSE06": ["+2", "0"], "HISS": ["+2", "0"], "TASK": ["+2", "0"], "r²SCAN": ["+2", "0"]}}, "charge_transition_levels_eV": {"bare": "No deep level was found.", "passivated": {"+2/+1, which are never the lowest together in HSE06": {"HSE06": 0.44, "HISS": 0.64, "TASK": 0.17, "r²SCAN": 0.16}, "+2/0": {"HSE06": 0.25, "HISS": 0.48, "TASK": 0.02, "r²SCAN": 0.04}, "+1/0, which are never the lowest together in HSE06": {"HSE06": 0.06, "HISS": 0.31, "TASK": -0.13, "r²SCAN": -0.07}}}, "agreement_of_the_functionals": {"spread_of_the_binding_energy_at_mid-gap": "0.29 eV, or 24% of HSE06's binding energy", "all_give_the_reaction_with_the_elements_one_sign": true}, "bare_at_mid-gap_in_HSE06": [{"charge": "+1", "net_spin_moment_mu_B": 0, "atoms": [{"atom": "P237", "bonds_angstrom": {"Si58": 2.335, "Si75": 2.341, "Si74": 2.36, "Si59": 2.368}, "bond_angles_degrees": [108.8, 109.0, 109.3, 109.3, 109.8, 110.6], "iao_charge": -0.02}], "new_bonds_angstrom": {"Si58–P237": 2.33, "Si59–P237": 2.37, "Si74–P237": 2.36, "Si75–P237": 2.34}, "largest_move_of_a_host_atom_angstrom": {"within 5 Å": 0.03, "beyond": 0.03}, "included_correction_for_periodic_images_eV": 0.06}], "passivated_in_HSE06": [{"charge": "+2", "net_spin_moment_mu_B": 0, "atoms": [{"atom": "P237", "bonds_angstrom": {"Si75": 2.29, "Si58": 2.343, "Si59": 2.37, "Si74": 2.37}, "bond_angles_degrees": [99.6, 110.9, 111.2, 111.5, 111.5, 111.7], "iao_charge": -0.02}, {"atom": "H238", "bonds_angstrom": {"Si75": 1.604, "Si84": 1.646}, "bond_angles_degrees": [169.4], "iao_charge": -0.13}, {"atom": "Si75", "bonds_angstrom": {"H238": 1.604, "P237": 2.29, "Si86": 2.303, "Si71": 2.35}, "bond_angles_degrees": [94.8, 105.4, 105.9, 113.1, 115.1, 118.8], "iao_charge": 0.31, "iao_charge_in_the_clean_stack": 0.0}, {"atom": "Si84", "bonds_angstrom": {"H238": 1.646, "Si77": 2.34, "Si94": 2.349, "Si96": 2.374}, "bond_angles_degrees": [98.4, 99.3, 104.5, 114.6, 116.4, 118.9], "iao_charge": 0.23, "iao_charge_in_the_clean_stack": 0.01}], "new_bonds_angstrom": {"Si58–P237": 2.34, "Si59–P237": 2.37, "Si74–P237": 2.37, "Si75–P237": 2.29, "Si75–H238": 1.6, "Si84–H238": 1.65}, "broken_bonds_angstrom": {"Si75–Si84": 3.24}, "largest_move_of_a_host_atom_angstrom": {"within 5 Å": 0.44, "beyond": 0.08}, "localised_orbitals": [{"eV": 0.49, "spin": "both", "filling": 0.0, "share_on_the_near_atoms": 0.65, "largest_shares": {"Si84": 0.17, "Si75": 0.16, "H238": 0.1, "P237": 0.03}}], "included_correction_for_periodic_images_eV": 0.25}, {"charge": "+1", "net_spin_moment_mu_B": 1, "atoms": [{"atom": "P237", "bonds_angstrom": {"Si75": 2.265, "Si59": 2.333, "Si58": 2.335, "Si74": 2.369}, "bond_angles_degrees": [100.5, 109.1, 110.3, 110.7, 112.7, 113.1], "iao_charge": -0.01}, {"atom": "H238", "bonds_angstrom": {"Si84": 1.653, "Si75": 1.656}, "bond_angles_degrees": [173.0], "iao_charge": -0.1}, {"atom": "Si75", "bonds_angstrom": {"H238": 1.656, "P237": 2.265, "Si86": 2.289, "Si71": 2.336}, "bond_angles_degrees": [94.7, 102.9, 108.8, 112.9, 113.6, 120.0], "iao_charge": 0.12, "iao_charge_in_the_clean_stack": 0.0}, {"atom": "Si84", "bonds_angstrom": {"H238": 1.653, "Si77": 2.332, "Si94": 2.336, "Si96": 2.337}, "bond_angles_degrees": [95.7, 100.2, 106.4, 116.0, 116.6, 117.2], "iao_charge": 0.05, "iao_charge_in_the_clean_stack": 0.01}], "new_bonds_angstrom": {"Si58–P237": 2.33, "Si59–P237": 2.33, "Si74–P237": 2.37, "Si75–P237": 2.27, "Si75–H238": 1.66, "Si84–H238": 1.65}, "broken_bonds_angstrom": {"Si75–Si84": 3.3}, "largest_move_of_a_host_atom_angstrom": {"within 5 Å": 0.47, "beyond": 0.12}, "hirshfeld_spins": {"Si75": 0.23, "Si84": 0.23, "P237": 0.04, "H238": 0.04}, "hyperfine_couplings_MHz": [{"atom": "Si75", "isotope": "Si-29", "isotropic": -223.4, "principal_values": [-294.1, -189.0, -187.0]}, {"atom": "Si84", "isotope": "Si-29", "isotropic": -170.0, "principal_values": [-242.0, -134.5, -133.5]}, {"atom": "H238", "isotope": "H-1", "isotropic": -66.1, "principal_values": [-84.9, -84.1, -29.5]}, {"atom": "Si78", "isotope": "Si-29", "isotropic": -24.6, "principal_values": [-26.5, -24.5, -23.0]}], "localised_orbitals": [{"eV": 0.39, "spin": "up", "filling": 1.0, "share_on_the_near_atoms": 0.69, "largest_shares": {"Si75": 0.18, "Si84": 0.17, "H238": 0.12, "P237": 0.04}}], "included_correction_for_periodic_images_eV": 0.06}, {"charge": "0", "net_spin_moment_mu_B": 0, "atoms": [{"atom": "P237", "bonds_angstrom": {"Si74": 2.32, "Si59": 2.32, "Si58": 2.325, "Si75": 2.385}, "bond_angles_degrees": [96.8, 110.4, 110.6, 112.0, 112.2, 114.0], "iao_charge": -0.08}, {"atom": "H238", "bonds_angstrom": {"Si75": 1.6}, "iao_charge": -0.21}], "new_bonds_angstrom": {"Si58–P237": 2.33, "Si59–P237": 2.32, "Si74–P237": 2.32, "Si75–P237": 2.39, "Si75–H238": 1.6}, "largest_move_of_a_host_atom_angstrom": {"within 5 Å": 0.3, "beyond": 0.1}, "included_correction_for_periodic_images_eV": 0.0, "near_atoms_angstrom": {"H238": [0.93, 0.86, 0.16], "P237": [-0.93, -0.86, -0.16], "Si75": [1.07, -0.45, 1.07], "Si58": [-0.86, 1.08, -1.45], "Si68": [-0.84, 3.0, -0.05], "Si74": [-2.77, -0.82, 1.26], "Si48": [1.11, 1.08, -2.78], "Si71": [3.09, -0.81, -0.1], "Si59": [-0.87, -2.77, -1.47], "Si84": [1.15, 1.2, 2.82], "Si77": [1.06, 3.03, 1.33], "Si60": [3.05, 1.11, -1.44], "Si86": [0.98, -2.52, 2.36], "Si50": [1.13, -2.73, -2.79], "Si46": [-2.79, 1.08, -2.81], "Si72": [3.01, 3.01, -0.03], "Si83": [-2.74, -2.78, 2.59], "Si65": [-4.69, -0.77, -0.11], "Si47": [-2.81, -2.75, -2.81]}}], "hydrogen's_vibrations_in_r²SCAN": {"charge": "0", "stretches_with_only_that_bond's_atoms_moving_per_cm": [{"bond": "Si75–H238", "length_angstrom": 1.589, "with_H": {"harmonic": 1508, "anharmonic_fundamental": 1382}, "with_D": {"harmonic": 1085, "anharmonic_fundamental": 1018}}], "harmonic_modes_of_its_H_with_all_other_atoms_held_per_cm": [730, 908, 1487], "their_zero_point_energy_eV": {"H": 0.194, "D": 0.137}}, "higher_forms_with_the_passivant": {"charge +2": {"r²SCAN": [{"eV_higher": 0.08, "net_spin_moment_mu_B": 0, "new_bonds_angstrom": {"Si58–P237": 2.34, "Si59–P237": 2.38, "Si74–P237": 2.36, "Si75–P237": 2.34, "Si77–H238": 1.61, "Si84–H238": 1.58}, "broken_bonds_angstrom": {"Si77–Si84": 3.11}}, {"eV_higher": 0.11, "net_spin_moment_mu_B": 0, "new_bonds_angstrom": {"Si58–P237": 2.34, "Si59–P237": 2.38, "Si68–H238": 1.59, "Si74–P237": 2.36, "Si75–P237": 2.35, "Si77–H238": 1.6}, "broken_bonds_angstrom": {"Si68–Si77": 3.07}}, {"eV_higher": 0.45, "net_spin_moment_mu_B": 0, "new_bonds_angstrom": {"Si58–P237": 2.32, "Si59–P237": 2.34, "Si74–P237": 2.33, "P237–H238": 1.44}}, {"eV_higher": 0.57, "net_spin_moment_mu_B": 0, "new_bonds_angstrom": {"Si58–P237": 2.31, "Si59–P237": 2.35, "Si74–H238": 1.82, "Si75–P237": 2.32, "P237–H238": 1.48}}, {"eV_higher": 0.65, "net_spin_moment_mu_B": 0, "new_bonds_angstrom": {"Si58–H238": 1.77, "Si59–P237": 2.35, "Si74–P237": 2.34, "Si75–P237": 2.32, "P237–H238": 1.48}}]}, "charge +1": {"r²SCAN": [{"eV_higher": 0.13, "net_spin_moment_mu_B": 1, "new_bonds_angstrom": {"Si58–P237": 2.3, "Si59–P237": 2.3, "Si74–P237": 2.3, "Si75–H238": 1.63, "P237–H238": 1.65}}, {"eV_higher": 0.21, "net_spin_moment_mu_B": 1, "new_bonds_angstrom": {"Si58–H238": 1.65, "Si59–P237": 2.31, "Si74–P237": 2.3, "Si75–P237": 2.3, "P237–H238": 1.61}}, {"eV_higher": 0.32, "net_spin_moment_mu_B": 1, "new_bonds_angstrom": {"Si58–P237": 2.33, "Si59–P237": 2.36, "Si74–P237": 2.37, "Si74–H238": 1.6, "Si75–P237": 2.33}}, {"eV_higher": 0.38, "net_spin_moment_mu_B": 1, "new_bonds_angstrom": {"Si58–P237": 2.35, "Si58–H238": 1.63, "Si59–P237": 2.35, "Si74–P237": 2.35, "Si75–P237": 2.34}}]}, "charge 0": {"r²SCAN": [{"eV_higher": 0.21, "net_spin_moment_mu_B": 0, "new_bonds_angstrom": {"Si58–P237": 2.32, "Si59–P237": 2.33, "Si74–P237": 2.38, "Si74–H238": 1.62, "Si75–P237": 2.31}}, {"eV_higher": 0.3, "net_spin_moment_mu_B": 0, "new_bonds_angstrom": {"Si58–P237": 2.27, "Si59–P237": 2.27, "Si74–P237": 2.27, "Si75–H238": 1.48}}, {"eV_higher": 0.49, "net_spin_moment_mu_B": 0, "new_bonds_angstrom": {"Si58–H238": 1.49, "Si59–P237": 2.28, "Si74–P237": 2.26, "Si75–P237": 2.28}}]}}, "run_times": ["r²SCAN relaxation in our DFT code, 33 runs (236 to 237 atoms): 60 to 641 s each on 16 vCPUs (AMD EPYC, AMD EPYC 9755, AMD EPYC 9R45, Intel Xeon, Intel Xeon 6975P-C).", "search of the defect's forms with the learned potential PET-MAD, 6 runs (236 to 237 atoms): 188 to 555 s each on 16 vCPUs (AMD EPYC, Intel Xeon).", "r²SCAN single point with a search for lower states in our DFT code, 4 runs (236 to 237 atoms): 93 to 255 s each on 16 vCPUs (AMD EPYC, Intel Xeon).", "r²SCAN rough single points on the proposed forms in our DFT code, 20 runs (236 to 237 atoms): 44 to 199 s each on 16 vCPUs (AMD EPYC, AMD EPYC 9755, Intel Xeon, Intel Xeon 6975P-C).", "r²SCAN relaxation in our DFT code, 50 runs (236 to 237 atoms): 10 to 26 s each on one H100.", "relaxations with a learned potential, and not DFT, 14 runs (236 to 237 atoms): 3 to 15 s each on one shared H100.", "r²SCAN single point with a search for lower states in our DFT code, 4 runs (236 to 237 atoms): 11 to 15 s each on one H100.", "HSE06 relaxation in our DFT code, 4 runs (236 to 237 atoms): 244 to 1,183 s each on 16 vCPUs (AMD EPYC, Intel Xeon).", "HSE06 single point with a search for lower states in our DFT code (236 atoms): 29 s on one H200.", "HSE06 relaxation in our DFT code, 6 runs (236 to 237 atoms): 13 to 23 s each on one H100.", "HSE06 single point with a search for lower states in our DFT code, 4 runs (236 to 237 atoms): 30 to 39 s each on one H100.", "HISS single point with a search for lower states in our DFT code, 4 runs (236 to 237 atoms): 45 to 55 s each on one H100.", "HISS single point with a search for lower states in our DFT code (236 atoms): 48 s on one H200.", "TASK single point with a search for lower states in our DFT code, 4 runs (236 to 237 atoms): 11 to 16 s each on one H100.", "TASK single point with a search for lower states in our DFT code (236 atoms): 90 s on 16 vCPUs (AMD EPYC).", "r²SCAN displacements of hydrogen in our DFT code (237 atoms): 489 s on 16 vCPUs (AMD EPYC 9755).", "HSE06 single point with a search for lower states in our DFT code, 3 runs (237 atoms): 713 to 1,080 s each on 32 vCPUs (Intel Xeon)."]}